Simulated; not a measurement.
{"formula": "Ba3SnO4", "space_group": "Pmn2_1", "property": "spontaneous polarisation and its reversal", "method": {"name": "r²SCAN, by the Berry phase along a path from a relaxed non-polar structure, at 0 K", "program": "The DFT code, with our own scripts for that structure, the path, the branch and the barrier", "known_error": "In our tests on 22 ferroelectric phases, the polarisation at 0 K was typically 28% from the one measured at finite temperature and usually too high, by half or more in all five with barriers under 5 meV per atom. At worst it was 6.6 times the measured one in SrBi₂Ta₂O₉ and 3.5 times in Sn₂P₂S₆, or 1.9 and 2.3 times other published values, which we took up only after seeing those misses. No measurement tests the barrier or the field."}, "notes": ["The polarisation is the change from the reference, a non-polar structure halfway to the reversed crystal, on the one branch that the Berry phase follows over 6 points of a path from there to the crystal, which are interpolated and not relaxed. It is the charge that this route carries, and one that moves other atoms, or turns whole molecules, can give another size or the opposite sign.", "The reference was relaxed with its symmetry held, and is given with its own axes, origin and order of sites.", "The shifts of the crystal's sites run from the reference to the crystal, and are measured from the mean of the O atoms.", "The reference is the top of the path. Another route could be easier.", "The ideal field comes from the path's steepest slope of the energy against the polarisation, with the whole crystal turning over at once. Real crystals switch at far lower fields, by moving the walls between domains, if they don't break down first.", "The search went on to far references, which take a large shear, or a shift of over 1.2 Å for some atom or 0.56 Å as a root mean square.", "Of two far references that were found, DFT was given only the one that a learned potential, PET-OMat, chose after relaxing each itself. No value here is the potential's.", "Where a cation has a lone pair, as Pb, Bi and Sn can, r²SCAN can greatly overstate the polar distortion, as it did in PbTiO₃ and Sn₂P₂S₆.", "The values leave out spin–orbit coupling.", "The remaining notes are on the crystal's structure and ground state.", "The gap in r²SCAN is typically 20 to 30% too narrow, by our tests."], "caution": "The crystal's structure or ground state is in some doubt; see the notes after the results.", "values": {"spontaneous_polarisation_μC_per_cm2": 27.4, "switching_barrier_upper_bound_meV_per_atom": 71.4, "polar_well_depth_upper_bound_meV_per_atom": 71.4, "ideal_switching_field_upper_bound_MV_per_cm": 33.8, "its_components_along_the_axes_μC_per_cm2": {"c": 27.4}, "quanta_between_branches_μC_per_cm2": {"c": 27.6}, "shifts_along_the_polarisation_Å": {"Ba1": 0.14, "Ba2": 0.19, "Sn": 0.19, "O1": 0.03, "O2": -0.56, "O3": 0.26}, "reference_band_gap_eV": 2.06, "reference_energy_above_the_crystal_meV_per_atom": 71.4, "reference_structure": {"space_group": "Pmmn", "origin_choice": 2, "cell": {"a": 5.37, "b": 10.562, "c": 5.651}, "sites": [["Ba", "2a", 0.25, 0.25, 0.238], ["Ba", "4e", 0.25, 0.5003, 0.7499], ["Sn", "2b", 0.25, 0.75, 0.2562], ["O", "2a", 0.25, 0.25, 0.7586], ["O", "2b", 0.25, 0.75, 0.9027], ["O", "4e", 0.25, 0.504, 0.2435]]}}, "structure": {"cell": {"a": 10.451, "b": 5.561, "c": 5.574}, "sites": [["Ba", "2a", 0, 0.2431, 0], ["Ba", "4b", 0.2506, 0.7486, 0.0081], ["Sn", "2a", 0, 0.7514, 0.5087], ["O", "2a", 0, 0.1163, 0.4806], ["O", "2a", 0, 0.7357, 0.8742], ["O", "4b", 0.2491, 0.2394, 0.022]], "relaxed_in": "r²SCAN", "starting_structure": "a calculated one from the Alexandria database"}, "ground_state": {"method": "r²SCAN", "program": "dft", "energy_above_hull_meV_per_atom": 74, "magnetic_order": "none"}, "notes_on_the_results": {"notes": ["The path has a gap at every point that was calculated.", "Another reference, in space group I4/mmm, lies 188 meV per atom above the crystal. Its unrelaxed path's barrier is 188 meV per atom. It gives the same polarisation.", "A far one, in space group P2/m, lies 368 meV per atom above the crystal. It gives no polarisation, since it has no gap, or one under 0.15 eV, in r²SCAN (whose gaps are usually too narrow).", "The remaining notes are on the crystal's structure and ground state.", "The crystal's relaxation moved far from the starting structure."]}, "run_times": {"this_property": ["r²SCAN relaxation, 2 runs (16 atoms, 36 k-points): 17 s (5 steps) and 29 s (7 steps) on 4 vCPUs (AMD EPYC).", "r²SCAN relaxation, 2 runs (16 atoms): 14 s (120 k-points, 3 steps) and 23 s (36 k-points, 14 steps) on 16 vCPUs (AMD EPYC).", "r²SCAN single point, 3 runs: from 7 s (8 atoms, 245 k-points) to 23 s (16 atoms, 144 k-points) on 4 vCPUs (AMD EPYC), summing to 44 s.", "r²SCAN single point (16 atoms, 264 k-points): 21 s on 16 vCPUs (AMD EPYC).", "r²SCAN single point with band energies (16 atoms, 36 k-points, bands at 73 k-points): 15 s on 16 vCPUs (AMD EPYC).", "r²SCAN single point with band energies, 5 runs: from 4 s (8 atoms, 75 k-points, bands at 22 k-points) to 10 s (16 atoms, 36 k-points, bands at 16 k-points) on 4 vCPUs (AMD EPYC), summing to 31 s.", "r²SCAN single point with Berry-phase polarisation, 11 runs (16 atoms, 144 k-points): 50 s to 2.0 min each on 4 vCPUs (AMD EPYC), summing to 17 min.", "The learned potential PET-OMat, screening of polarisation-switching paths (16 atoms, 2 paths): 24 s on 4 vCPUs (AMD EPYC).", "Together these used 98 vCPU-minutes."]}}